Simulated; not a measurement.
{"formula": "ScCrTaO6", "space_group": "P4_2nm", "property": "band gap and magnetic moments under pressure", "method": {"name": "r²SCAN+U (U = 1 eV on Cr), from cells of slightly less and more volume with the shape and atoms relaxed, at 0 K", "program": "dft", "known_error": "In our tests of r²SCAN on nine mostly stiff crystals without moments, the gap's dE/d ln V was on average 1.0 eV from the measured one and its dE/dP 7 meV per GPa, though a soft crystal's error per GPa can be many times that, and those tests say nothing of a magnet's slopes."}, "notes": ["The slopes leave out spin–orbit coupling, which can change them.", "The remaining notes are on the crystal's structure and ground state.", "r²SCAN+U can choose the wrong magnetic order, or give one to a crystal that really has none."], "caution": "Some of these results are doubtful; see the notes after them.", "values": {"gap_slope_with_pressure_meV_per_GPa": 7.0, "gap_slope_with_log_volume_eV": -1.59, "least_direct_gap_slope_with_log_volume_eV": null, "log_moment_slope_with_log_volume": 0.83, "hydrostatic_bulk_modulus_GPa": 226}, "structure": {"cell": {"a": 4.648, "c": 9.184}, "sites": [["Sc", "2a", 0, 0, 0], ["Cr", "2a", 0, 0, 0.3294], ["Ta", "2a", 0, 0, 0.662], ["O", "4c", 0.1865, 0.1865, 0.4927], ["O", "4c", 0.2002, 0.2002, 0.1752], ["O", "4c", 0.2104, 0.2104, 0.8201]], "relaxed_in": "r²SCAN+U (U = 1 eV on Cr)", "starting_structure": "a calculated one from the Alexandria database"}, "ground_state": {"method": "r²SCAN+U", "program": "dft", "energy_above_hull_meV_per_atom": 84, "band_gap_eV": 0.48, "band_gap_with_spin_orbit_eV": 0.48, "magnetic_order": "ferromagnetic"}, "notes_on_the_results": {"notes": ["With 2% less and more volume (steps of 0.02 in ln V), and the shape and atoms relaxed, in the same magnetic order, the pressure changes by +4.73 and −4.31 GPa, which is a bulk modulus of 226 GPa. Each 1% of volume changes a by 0.38% and c by 0.24%.", "The r²SCAN+U gap changes by +30 meV when squeezed and by −34 meV when stretched, so dE/d ln V is −1.59 eV and dE/dP is 7.0 meV per GPa.", "The least direct gap changes by +33 meV when squeezed and by −46 meV when stretched. Those make no single slope. The squeezed side alone gives a dE/d ln V of −1.66 eV and the stretched side −2.29, and neither counts as a result.", "The integral of the spin density's size, which is 0.28 μB per atom, changes by −1.54% when squeezed and by +1.77% when stretched, so d ln m/d ln V is 0.83. The net moment doesn't change.", "Its elastic constants didn't settle whether the structure is mechanically stable, and these results are for it with its symmetry kept.", "The remaining notes are on the crystal's structure and ground state.", "In our tests on oxides of tetravalent or pentavalent Cr, so narrow a gap in r²SCAN with a U was typically a quarter of HSE06's. So it may be several times too narrow, though the only one that we could set against measurement was too wide."]}, "run_times": {"this_property": ["r²SCAN+U relaxation in a fixed cell, 5 runs (18 atoms, 192 k-points, spin-polarised): from 17 s (2 steps) to 40 s (5 steps) on 16 vCPUs (AMD EPYC), summing to 2.4 min.", "r²SCAN+U single point with band energies, 3 runs (18 atoms, 192 k-points, bands at 33 k-points, spin-polarised): 13 to 18 s each on 16 vCPUs (AMD EPYC), summing to 45 s.", "Together these used 50 vCPU-minutes."]}}